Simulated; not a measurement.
{"formula": "Ba7Au2In2", "space_group": "Cmmm", "property": "orbital make-up of the electronic states", "method": {"name": "r²SCAN, with Löwdin's projections of the states", "program": "our DFT code", "known_error": "In our tests on 61 crystals, our DFT code and VASP agreed within 0.05 eV on a centre and 1 point on a share nine times in ten, but another choice of orbitals often changes a share by 10 to 60% of itself, and typically moves a centre by 0.1 eV, or by 0.3 for an early metal's d and 0.7 for a metal's p."}, "notes": ["Our DFT code projects the states on free atoms' orbitals, made orthogonal by Löwdin's method, and our own script averages over energy, so counts and shares are approximate.", "A shell's centre is the mean energy of the middle 80% of its filled states, over all its element's atoms, and its marks are the means around their 10% and 90% points. Its count includes its share of the bonds, so a formally empty shell has one too.", "Energies are from the Fermi level, and states are counted down to −12 eV, or −17 for Ba 5p, In 5s and In 5p. A shell may have gaps between its marks, so its centre is a mean and needn't be a level. Weight in a distant band can pull a mark far out, and the centre too.", "Densities of states are of both spins, and are converged to about 5%, except beside narrow peaks and in dips. Those at the Fermi level are averaged over about 0.1 eV, so beside a steep edge they take in its tail.", "The rest of the states lies in shells that aren't named, such as most elements' outer s, or in no orbital, as between the atoms. Most metals' empty p shells aren't projected on, so their neighbours' counts and shares take in part of that weight.", "The empty d shell of Ba is projected on for the shares, and not for the counts.", "The d shell of Ba is wide enough to take in part of the neighbours' states, so its weight at the Fermi level can be too high.", "These states are calculated without spin–orbit coupling, which would split Au 5d, Ba 5p and In 5p."], "caution": "The crystal's structure or ground state is in some doubt; see the notes after the results.", "values": {"filled_shells": {"Ba 5p": {"electrons_per_atom": 6.0, "centre_eV": -14.53, "lower_mark_eV": -14.9, "upper_mark_eV": -14.2}, "Au 5d": {"electrons_per_atom": 9.8, "centre_eV": -4.87, "lower_mark_eV": -5.0, "upper_mark_eV": -4.8}, "In 5s": {"electrons_per_atom": 1.6, "centre_eV": -5.01, "lower_mark_eV": -6.0, "upper_mark_eV": -3.2}, "In 5p": {"electrons_per_atom": 3.0, "centre_eV": -1.07, "lower_mark_eV": -4.0, "upper_mark_eV": -0.2}}, "states_at_the_fermi_level_per_eV_per_atom": 1.02, "mean_states_per_eV_per_atom_in_ranges_from_the_fermi_level": {"−1.5 to 0 eV": 0.8, "−0.3 to 0 eV": 0.94, "0 to 0.3 eV": 1.01, "0 to 1.5 eV": 1.11}, "shares_at_the_fermi_level_percent": {"Ba 5d": 67, "In 5p": 15, "In 5s": 1, "Au 5d": 1, "the rest": 17}, "states_at_the_fermi_level_per_eV_per_atom_of_its_element": {"Ba 5d": 1.07, "Au 5d": 0.029, "In 5s": 0.03, "In 5p": 0.87}}, "structure": {"cell": {"a": 9.24, "b": 12.833, "c": 8.166}, "sites": [["Ba", "2a", 0, 0, 0], ["Ba", "4l", 0, 0.5, 0.2573], ["Ba", "8m", 0.25, 0.25, 0.2646], ["Au", "4i", 0, 0.2938, 0], ["In", "4h", 0.1551, 0, 0.5]], "relaxed_in": "r²SCAN", "starting_structure": "a calculated one from the Alexandria database"}, "ground_state": {"method": "r²SCAN", "program": "our DFT code", "energy_above_hull_meV_per_atom": 86, "magnetic_order": "ferromagnetic", "kind_of_order_is_decided_in_this_method": false}, "notes_on_the_results": {"notes": ["Within 1.5 eV of the Fermi level the density of states, per eV and atom and averaged over about 0.1 eV, is highest (1.66) at +1.35 eV. Within 1.5 eV of the Fermi level it is lowest (0.59) at −0.80 eV.", "The remaining notes are on the crystal's structure and ground state.", "The magnetic order is undecided, since no order with opposed spins was tried. DFT often gives a metal weak moments that the real one lacks, so this one's may not be real."]}, "run_times": {"this_property": ["Our DFT code, r²SCAN single point with density of states, 4 runs (11 atoms, 648-point k-mesh for the density of states, spin-polarised): from 1.9 min (5×5×5 k-mesh) to 5.4 min (7×7×7 k-mesh) on 16 vCPUs, summing to 14 min.", "Of these, the runs added for the analysis of the shells (methods run: r²SCAN) used 1.9 vCPU-hours.", "Of these, the runs added for the analysis of the Fermi level (methods run: r²SCAN) used 1.9 vCPU-hours.", "A calculation may also rest on runs that weren't added for it."]}}